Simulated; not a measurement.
{"formula": "CaB6", "space_group": "Pm-3m", "property": "the elastic constants, and the bulk, shear and Young's moduli", "method": {"name": "small strains, starting from the crystal as relaxed in rev-vdW-DF2", "program": "VASP 6.6.1", "run_in": "rev-vdW-DF2", "as_run": ["VASP strained the relaxed crystal, in rev-vdW-DF2."], "in_general": "The cell is strained slightly along each independent direction, its atoms are relaxed, and the elastic constants are read from the stresses, in the ground state's own method and magnetic order. The moduli are Hill's means for a dense polycrystal at 0 K. They say how a perfect crystal gives at first, and nothing of when it yields or breaks. Our DFT code, VASP or ABINIT gives the forces and stresses, and our own scripts fit the constants to them. Outside our DFT code they also relax the atoms, and they correct VASP's stress for its cutoff."}, "notes": ["VASP strained the relaxed crystal, in rev-vdW-DF2."], "caution": "Some of these results are doubtful; see the notes after them.", "values": {"bulk_modulus_in_GPa": 153, "shear_modulus_in_GPa": 84, "Young's_modulus_in_GPa": 214}, "structure": {"cell": {"a": 4.131}, "sites": [["Ca", "1a", 0, 0, 0], ["B", "6f", 0.2008, 0.5, 0.5]], "relaxed_in": "rev-vdW-DF2", "starting_structure": "a measured one from the Crystallography Open Database"}, "notes_on_the_results": {"notes": ["Elastic constants in GPa (atoms relaxed under strains of about 1%): C₁₁ = 440, C₁₂ = 9.5, C₄₄ = 39.7.", "A polycrystal, by Hill's mean: bulk modulus 153 GPa, shear modulus 84.4 GPa, Young's modulus 214 GPa, Poisson's ratio 0.27. The crystal is so anisotropic that the mean is only a rough guide, since Reuss's and Voigt's bounds put the shear modulus between 58.9 and 110 GPa."]}, "run_times": {"this_calculation": ["The learned potential PET-OMat, finite-difference Hessian to precondition DFT's relaxation, 2 runs (7 atoms): 11 to 14 s each on 4 vCPUs (Intel Xeon).", "VASP, rev-vdW-DF2 relaxation in a fixed cell for the elastic constants, 2 runs (7 atoms, 16×16×16 k-mesh, 3 steps): 3.4 to 3.8 min each on 16 vCPUs (AMD EPYC).", "Together these used 2.0 vCPU-hours."]}}